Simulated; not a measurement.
{"formula": "Ag6SiO4(SO4)", "space_group": "I4_1/amd", "property": "electric field gradients and quadrupole couplings", "method": {"name": "r²SCAN", "program": "dft", "known_error": "In our tests on 74 crystals, 83 quadrupole couplings of various elements lay typically 10% from the measured ones, and within 25% four times in five, though small ones can be far off."}, "notes": ["The gradients are for atoms at rest. Vzz is the tensor's principal value of largest size. A coupling is the size of eQVzz/h, for the isotope's tabulated quadrupole moment Q (Stone, IAEA, INDC(NDS)-0833, 2021). A site's number counts its element's sites in the structure's order.", "The remaining notes are on the crystal's structure and ground state.", "r²SCAN puts Cu's and Ag's filled d levels too high, so such a compound's gap is typically 0.8 to 1.5 eV too narrow, and can close."], "caution": "Some of these results are doubtful; see the notes after them.", "structure": {"origin_choice": 2, "cell": {"a": 6.932, "c": 18.061}, "sites": [["Ag", "8e", 0, 0.25, 0.1094], ["Ag", "16f", 0.2068, 0, 0], ["Si", "4a", 0, 0.75, 0.125], ["S", "4b", 0, 0.25, 0.375], ["O", "16h", 0, 0.0543, 0.8237], ["O", "16h", 0, 0.0749, 0.4224]], "relaxed_in": "r²SCAN", "starting_structure": "a measured one from the Crystallography Open Database"}, "values": {"sites": {"Ag1": {"Vzz_1e21_V_per_m2": 4.72, "asymmetry": 0.99}, "Ag2": {"Vzz_1e21_V_per_m2": -11.6, "asymmetry": 0.89}, "Si": {"Vzz_1e21_V_per_m2": 0.21, "asymmetry": 0.0}, "S": {"Vzz_1e21_V_per_m2": 0.184, "asymmetry": 0.0, "isotope": "33S", "quadrupole_coupling_size_MHz": 0.308, "highest_NQR_line_MHz": 0.154}, "O1": {"Vzz_1e21_V_per_m2": 2.94, "asymmetry": 0.38, "Vzz_axis": "at 23° to its shortest bond (to Si)", "isotope": "17O", "quadrupole_coupling_size_MHz": 1.82, "highest_NQR_line_MHz": 0.532}, "O2": {"Vzz_1e21_V_per_m2": 13.0, "asymmetry": 0.03, "Vzz_axis": "towards a neighbouring S", "isotope": "17O", "quadrupole_coupling_size_MHz": 8.07, "highest_NQR_line_MHz": 2.42}}}, "ground_state": {"method": "r²SCAN", "program": "dft", "energy_above_hull_meV_per_atom": 0, "magnetic_order": "none"}, "notes_on_the_results": {"notes": ["By Löwdin's projections, O1's p orbital along the axis of Vzz holds 1.66 electrons, and the two across it 1.75 each on average; O2's p orbital along the axis of Vzz holds 1.46 electrons, and the two across it 1.79 each on average. These counts move charge from anions to cations, so they compare only between sites with like neighbours, and to about 0.03 electron. They can explain a change of tens of percent in a gradient, but no smaller one.", "Where the asymmetry is near 1, Vzz's sign and axis say little."]}, "run_times": {"this_property": ["r²SCAN single point with electric field gradients, 2 runs (32 atoms): 9 s (147 k-points) and 12 s (243 k-points) on 16 vCPUs (AMD EPYC).", "r²SCAN single point (32 atoms, 200 k-points): 16 s on 16 vCPUs (AMD EPYC).", "Together these used 9.9 vCPU-minutes."]}}